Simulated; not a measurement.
{"formula": "Ba2BiAt", "space_group": "R-3m", "property": "electric field gradients and quadrupole couplings", "method": {"name": "r²SCAN+rVV10", "program": "dft", "known_error": "In our tests on 74 crystals, 83 quadrupole couplings of various elements lay typically 10% from the measured ones, and within 25% four times in five, though small ones can be far off."}, "notes": ["The gradients are for atoms at rest. Vzz is the tensor's principal value of largest size. A coupling is the size of eQVzz/h, for the isotope's tabulated quadrupole moment Q (Stone, IAEA, INDC(NDS)-0833, 2021, and for Bi arXiv:2503.19488). The gradients are calculated with harder PAW data than usual, which can change the gradients at elements other than Bi by about a tenth.", "Spin–orbit coupling is left out, which can move the gradients at and beside Bi and At. In our tests it moved some heavy elements' by next to nothing, and Bi's in Bi₂Se₃ by over half.", "The remaining notes are on the crystal's structure and ground state.", "Nearly all the compounds of At from which the hull is built are copies of like elements' compounds, so a missing competing phase is likelier than usual.", "Spin–orbit coupling, left out unless a result names it, is strong in At. In our r²SCAN tests it raised four astatides' formation energies by 0.2 eV per At atom, lowered KAtF₄'s by as much, and narrowed the astatides' gaps by up to 0.9 eV.", "The ground state's two gaps alone don't show whether spin–orbit coupling has inverted the bands.", "Without spin–orbit coupling, the gap in r²SCAN+rVV10 of a compound of Pb, Bi or Po can be far wider than the real one, as it is in PbTe and Bi₂Te₃.", "With spin–orbit coupling a gap in r²SCAN+rVV10 is usually too narrow, unless the bands are inverted, so it needn't be nearer the real one than the gap without."], "structure": {"cell": {"a": 5.129, "c": 25.035}, "sites": [["Ba", "6c", 0, 0, 0.261], ["Bi", "3a", 0, 0, 0], ["At", "3b", 0, 0, 0.5]], "relaxed_in": "r²SCAN+rVV10", "starting_structure": "a guess, made by putting other elements into another crystal's structure, with its cell estimated from like compounds, by learned potentials and a fit to DFT's volumes"}, "values": {"sites": {"Ba": {"Vzz_1e21_V_per_m2": 3.71, "asymmetry": 0.0, "isotope": "137Ba", "quadrupole_coupling_size_MHz": 21.2, "highest_NQR_line_MHz": 10.6}, "Bi": {"Vzz_1e21_V_per_m2": 11.0, "asymmetry": 0.0, "Vzz_axis": "along c", "isotope": "209Bi", "quadrupole_coupling_size_MHz": 113, "highest_NQR_line_MHz": 18.8}, "At": {"Vzz_1e21_V_per_m2": -8.61, "asymmetry": 0.0}}}, "ground_state": {"method": "r²SCAN+rVV10", "program": "dft", "energy_above_hull_meV_per_atom": 0, "magnetic_order": "none"}, "notes_on_the_results": {"notes": ["By Löwdin's projections, Bi's p orbital along the axis of Vzz holds 1.36 electrons, and the two across it 1.33 each on average. These counts move charge from anions to cations, so they compare only between sites with like neighbours, and to about 0.03 electron. In our tests an imbalance of under 0.2 electron followed the gradient poorly."]}, "run_times": {"this_property": ["r²SCAN+rVV10 single point with electric field gradients (4 atoms, 242 k-points, 800 eV cutoff): 79 s on 4 vCPUs (Intel Xeon).", "r²SCAN+rVV10 single point (4 atoms, 242 k-points): 26 s on 4 vCPUs (Intel Xeon).", "Together these used 7.0 vCPU-minutes."]}}